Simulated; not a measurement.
{"formula": "NiPSe", "space_group": "P2_1/c", "property": "magnetic ground state among collinear orders", "method": {"name": "r²SCAN", "program": "dft", "known_error": "On metals of V to Ni other than oxides and halides in our tests, it told rightly whether a magnet has a net moment or is an antiferromagnet in 82 of 96, made strong magnets' net moments 14% too large on average, and gave moments to 13 of 22 that have no magnetic order. Its competing phases and elements may have used any of our builds. Put on one zero, their energies agreed within 0.13 meV per atom in nine of ten, but about one magnetic run in fifty ended in another state."}, "notes": ["The moments are spins alone, and a site's is that within a sphere whose radius is about 0.4 of its atom's shortest bond.", "Plain r²SCAN's moments in the antiferromagnetic metals that we tested were about right where the measured ones are large, but 1 to 2 μB too high where those are about 2 μB or less. Plain r²SCAN also gives moments, small or large, to many metals that have no magnetic order."], "caution": "Some of these results are doubtful; see the notes after them.", "structure": {"cell": {"a": 5.936, "b": 5.681, "c": 5.86, "beta": 104.59}, "sites": [["Ni", "4e", 0.2309, 0.0138, 0.2419], ["P", "4e", 0.1398, 0.1232, 0.8551], ["Se", "4e", 0.3436, 0.62, 0.1575]], "relaxed_in": "r²SCAN", "starting_structure": "a calculated one from the Alexandria database"}, "values": {"magnetic_order": "antiferromagnetic", "kind_of_order_is_decided_in_this_method": false, "net_moment_μB_per_formula_unit": 0.0, "site_moments_μB": {"Ni": [0.35, -0.35]}, "list_of_orders": [{"order": "the ground state's order (spins opposed in all of the Ni–Ni pairs at 3.80 Å)", "energy_meV_per_magnetic_atom": -1.6}, {"order": "no moments", "energy_meV_per_magnetic_atom": 0}]}, "ground_state": {"method": "r²SCAN", "program": "dft", "energy_above_hull_meV_per_atom": 49}, "notes_on_the_results": {"notes": ["By their coarse meshes of k-points, the list's energies can be several meV off.", "Another structure of this formula, one built by analogy with a form of PdPSe, in space group Pbcn, lies 21 meV per atom below the crystal.", "The magnetic order is undecided, since the lowest states are too close to rank with confidence. The values are for one of them. Spins are parallel out to 3.41 Å, and opposed in all of the Ni–Ni pairs at 3.81 Å and in none at 3.97 Å. The spins form (100) layers 2.6 to 3.1 Å apart, two up and two down. Only some starts reach its moments, and DFT often gives such a metal moments that the real one lacks, so this one's may not be real.", "This is the lowest state found from 15 collinear starts. The list's distances and energies, per Ni, are from rougher runs with fewer k-points, on the structure relaxed from parallel spins. With the two compared states relaxed and with the full k-points, this state lies 2.3 meV per Ni below the state without moments."]}}